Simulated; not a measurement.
{"formula": "C13H12O2S2", "space_group": "P-1", "property": "orbital make-up of the electronic states", "method": {"name": "r²SCAN+rVV10, with Löwdin's projections of the states", "program": "our DFT code", "known_error": "In our tests on 61 crystals, our DFT code and VASP agreed within 0.05 eV on a centre and 1 point on a share nine times in ten, but another choice of orbitals often changes a share by 10 to 60% of itself, and typically moves a centre by 0.1 eV, or by 0.3 for an early metal's d and 0.7 for a metal's p."}, "notes": ["Our DFT code projects the states on free atoms' orbitals, made orthogonal by Löwdin's method, and our own script averages over energy, so counts and shares are approximate.", "A shell's centre is the mean energy of the middle 80% of its filled states, over all its element's atoms, and its marks are the means around their 10% and 90% points. Its count includes its share of the bonds, so a formally empty shell has one too.", "What a shell has below the lowest energy that is counted, as in the 2s bands of N, O and F, is left out, so its count can be short.", "Energies are from the valence-band top, and states are counted down to −12 eV. A shell may have gaps between its marks, so its centre is a mean and needn't be a level. Weight in a distant band can pull a mark far out, and the centre too.", "The shares of the highest filled and the lowest empty state are means over any states that are degenerate with them. Those within 0.3 eV can differ, since a flatter band nearby can outweigh that state.", "The rest of the states lies in shells that aren't named, such as most elements' outer s, or in no orbital, as between the atoms.", "The remaining notes are on the crystal's structure and ground state.", "In a crystal of molecules, the gap in r²SCAN+rVV10 was typically 35 to 45% narrower than by G₀W₀ in our tests."], "structure": {"cell": {"a": 8.16, "b": 8.586, "c": 9.013, "alpha": 109.16, "beta": 100.72, "gamma": 91.17}, "sites": [["C", "2i", 0.0032, 0.1764, 0.4497], ["C", "2i", 0.0219, 0.8059, 0.8578], ["C", "2i", 0.1272, 0.1573, 0.2221], ["C", "2i", 0.1399, 0.1484, 0.3754], ["C", "2i", 0.1449, 0.787, 0.6318], ["C", "2i", 0.1598, 0.7784, 0.7849], ["C", "2i", 0.2534, 0.5542, 0.3909], ["C", "2i", 0.2925, 0.2137, 0.8355], ["C", "2i", 0.299, 0.3637, 0.8071], ["C", "2i", 0.4084, 0.6518, 0.1907], ["C", "2i", 0.4123, 0.8015, 0.1634], ["C", "2i", 0.4366, 0.1317, 0.8503], ["C", "2i", 0.4491, 0.4329, 0.7953], ["H", "2i", 0.011, 0.1712, 0.5695], ["H", "2i", 0.0308, 0.7958, 0.9758], ["H", "2i", 0.1392, 0.5029, 0.4105], ["H", "2i", 0.1859, 0.4266, 0.7967], ["H", "2i", 0.1745, 0.1622, 0.8458], ["H", "2i", 0.2357, 0.1391, 0.1667], ["H", "2i", 0.257, 0.1212, 0.4375], ["H", "2i", 0.2777, 0.7513, 0.8456], ["H", "2i", 0.2987, 0.8638, 0.1542], ["H", "2i", 0.3551, 0.4751, 0.4029], ["H", "2i", 0.4324, 0.0145, 0.871], ["H", "2i", 0.4555, 0.5508, 0.7755], ["O", "2i", 0.0846, 0.6805, 0.182], ["O", "2i", 0.4685, 0.7363, 0.6559], ["S", "2i", 0.2095, 0.5564, 0.1869], ["S", "2i", 0.324, 0.7615, 0.5391]], "relaxed_in": "r²SCAN+rVV10", "starting_structure": "a measured one from the Crystallography Open Database"}, "values": {"filled_shells": {"C 2p": {"electrons_per_atom": 2.9, "centre_eV": -4.74, "lower_mark_eV": -9.3, "upper_mark_eV": -1.2}, "H 1s": {"electrons_per_atom": 0.7, "centre_eV": -5.88, "lower_mark_eV": -9.9, "upper_mark_eV": -3.2}, "O 2p": {"electrons_per_atom": 4.8, "centre_eV": -3.04, "lower_mark_eV": -6.4, "upper_mark_eV": -0.5}, "S 3p": {"electrons_per_atom": 2.7, "centre_eV": -5.04, "lower_mark_eV": -8.2, "upper_mark_eV": -0.9}}, "shares_within_0.3_eV_of_the_valence_band_top_percent": {"O 2p": 40, "C 2p": 30, "S 3p": 20, "H 1s": 1, "the rest": 9}, "shares_within_0.3_eV_of_the_conduction_band_bottom_percent": {"C 2p": 76, "S 3p": 8, "O 2p": 2, "H 1s": 1, "the rest": 13}, "shares_of_the_highest_filled_state_percent": {"O 2p": 38, "C 2p": 31, "S 3p": 21, "the rest": 10}, "shares_of_the_lowest_empty_state_percent": {"C 2p": 74, "S 3p": 9, "O 2p": 2, "H 1s": 1, "the rest": 13}}, "ground_state": {"method": "r²SCAN+rVV10", "program": "our DFT code", "energy_above_hull_meV_per_atom": 237, "magnetic_order": "none"}, "notes_on_the_results": {"notes": ["The remaining notes are on the crystal's structure and ground state.", "Its volume ends 7% smaller than in the measured structure from which it began. The calculation leaves out thermal and zero-point expansion."]}, "run_times": {"this_property": ["Our DFT code, r²SCAN+rVV10 single point with density of states (58 atoms, 36 k-points, 7×7×7 k-mesh for the density of states): 3.4 min on 16 vCPUs (Intel Xeon)."]}}